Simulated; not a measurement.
{"formula": "PdTi4S8", "space_group": "R-3m", "property": "band gap", "method": {"name": "HSE06, without phonons or spin–orbit coupling", "program": "dft", "known_error": "In our tests HSE06 closed several narrow gaps, of up to 0.3 eV, and an optical one of 0.75 eV. A zero can also be false where the real crystal has a lower symmetry."}, "notes": ["The calculation keeps the crystal's symmetry, so it could miss a gap that needs orbitals or charges to order, or atoms to pair."], "structure": {"cell": {"a": 6.872, "c": 18.423}, "sites": [["Pd", "3a", 0, 0, 0], ["Ti", "3b", 0, 0, 0.5], ["Ti", "9d", 0.5, 0, 0.5], ["S", "6c", 0, 0, 0.243], ["S", "18h", 0.1655, 0.8345, 0.0899]], "relaxed_in": "r²SCAN", "starting_structure": "a calculated one from the Alexandria database"}, "values": {"band_gap_eV": 0.0}, "ground_state": {"method": "r²SCAN", "program": "dft", "energy_above_hull_meV_per_atom": 79, "band_gap_eV": 0.0, "magnetic_order": "none"}, "notes_on_the_results": {"notes": ["The remaining notes are on the crystal's structure and ground state.", "The crystal lies 79 meV per atom above another structure of this formula, one built by analogy with a form of NiTi₄S₈, in space group C2/m."]}, "run_times": {"this_property": ["HSE06 single point with band energies (13 atoms, 4×4×4 k-mesh, bands at 4 k-points): 41 s on 16 vCPUs (Intel Xeon).", "HSE06 single point (13 atoms, 4×4×4 k-mesh): 20 s on 16 vCPUs (Intel Xeon).", "Together these used 16 vCPU-minutes."]}}